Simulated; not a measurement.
{"step": "TiF4* → TiF3* + F*", "covered_by": "Ti*, 25 in the cell, or 17.9 a nm²", "face": "Al₃Ti(110)", "about": "Part of a network of reactions for the thermal atomic layer deposition of Al3Ti on itself. The slab was cut from the crystal at rev-vdW-DF2's lattice (a = 3.833, c = 8.610 Å), and is 8.1 Å thick, with its lowest 57% of atoms held and Al outermost. In rev-vdW-DF2 it had the lowest surface energy of 23 endings of 9 low-index faces that aren't polar, each in its smallest cell, at chemical potentials midway between those of the film's equilibria with its two neighbouring solids. In rev-vdW-DF2's tests of this slab with Cl, CO and an adatom, a finer k-mesh than the energies' moved an energy of adsorption by up to 0.03 eV (1.9%), a wider cell (where the site was the same) by 0.007 eV (0.5%), and more held layers by 0.07 eV (4.5%), where the percentages are of those energies' mean size.", "method": "Plane-wave PAW DFT in our DFT code. rev-vdW-DF2 made the structures and vibrations, from starts that learned potentials proposed, and r²SCAN+rVV10, optB88-vdW and RPBE are single points on those structures. optB88-vdW is close kin to rev-vdW-DF2, so their agreement shows little. RPBE has no dispersion, so it binds large fragments too weakly, to the slab and to each other. A star marks what is adsorbed. Energies are electronic, with no zero-point energy unless they say so. PET-MAD ran with D3 dispersion. The slab is Al66Ti18, with its lowest 48 atoms held, in a cell of 1.40 nm² by 27.5 Å, with a dipole correction. Its k-mesh is 2×2 shifted for structures and 3×3 shifted for energies, which are extrapolated from a Gaussian smearing of 0.2 eV. Each energy had a search for lower electronic states. rev-vdW-DF2's also tested for a magnet, and the other methods have spin only where it found one. But r²SCAN+rVV10, which favours magnets, was tried with spin on this layer in any case. In a bond or a structure the slab's atoms are marked (s) and the layer's (l), and z is from the slab's highest atom under the layer alone. Atoms count as bonded within 1.22 times the sum of their covalent radii plus 0.1 Å, and hollows of different stacking aren't told apart. Wavenumbers are with the slab held still, so by the reduced mass the stretch of a bond to one of its atoms is too low, by up to about half where that atom is much the lighter. The layer is held still too, so the stretch of a heavy atom's bond to one of its light atoms can be several times too low. The layer serves as the surface. Its atoms stay near their places in the lowest arrangement found in which all touch the slab, and none of the slab's moves by over about 1.8 Å. Each energy is taken against that layer alone. Whatever the equation names is added to the whole layer. Whether such a layer would form, or last at a process's temperature, isn't tested here. Each reactant and product is at its lowest found, in a cell of its own with the whole layer.", "the_layer_alone_in_rev-vdW-DF2": {"copies_by_their_bonds": {"Ti to 1 Al": 11, "Ti to 4 Al and 1 Ti": 6, "Ti to 5 Al": 6, "Ti to 2 Al": 2}, "contacts_of_bonding_length_between_copies": {"Ti–Ti": 77}, "it_rebuilds_the_face": "It moves atoms of the slab by up to about 1.1 Å."}, "search": "The learned potential PET-MAD began 18 scans and 40 guesses with the bonds half made, and refined the lowest. DFT tried 4 of its lowest paths, and a lower one may exist. Moves between sites are taken to be faster than the step.", "known_errors": ["Against 15 barriers of small molecules on Ru, Rh, Ir and NiAl, derived from measurements (three are those of functionals that match molecular beams, one of them RPBE), the mean absolute error was 0.41 eV (46% of the mean size) in rev-vdW-DF2, 0.50 (55%) in r²SCAN+rVV10, 0.35 (39%) in optB88-vdW and 0.16 (18%) in RPBE. On average rev-vdW-DF2 put the 7 from the gas 0.56 eV (77%) too low, the 5 splittings on the surface 0.29 eV (31%) too low and the 3 recombinations 0.28 eV (22%) too high. In rev-vdW-DF2, 29 differences between them of over 0.2 eV (0.87 on average) were 58% off, and 86% had the right sign. So rev-vdW-DF2 missed our pass mark (0.2 eV and 25%, with differences under 50% off and 85% right in sign). RPBE met it. Trends between faces are barely tested. No measured case had a halogen, a precursor or a large ligand, or was on Mo or a silicide.", "In all 26 whole reactions that were checked against tabulated enthalpies (of metal halides, carbonyls and RuO₄), all four methods put the way from the gaseous precursor to the film too far uphill, by a mean 1.6 to 1.9 eV a molecule (47% to 57% of the mean size). Their spread doesn't show this error, and how it's shared among the steps is unknown.", "That check is of clean faces. Among spectators only two values were checked, water's binding among O on Ru and CO's barrier to burning among O on Rh (with 0.44 of a layer, against the measured 0.5), and the mean absolute error was 0.18 eV (20% of the mean size) in rev-vdW-DF2, 0.33 (37%) in r²SCAN+rVV10, 0.18 (21%) in optB88-vdW and 0.27 (30%) in RPBE. These are too few for a pass.", "A lower arrangement may exist. A fragment that is no step's reactant has seldom had such a start.", "Of 161 random states and tops on covered faces, a search twice as long from another seed found one lower by over 0.1 eV for 29 (18%), by 1.12 eV at most, and only a higher one for 25. It found one for 1 of the 2 that had none.", "In 14 random cases with no spin in the narrower cells, VASP's r²SCAN+rVV10 gave the saddles' heights over their two ends within 0.008 eV of this program's on average (1.0% of their mean size), and 0.04 eV at worst."], "outcome": "The top is a saddle that was converged on DFT's forces, with a negative curvature along its mode. DFT relaxations from its two sides gave the structures before and after it. Those could stop at 0.05 eV/Å, so either may be a shelf and no true minimum.", "top_above_the_reactants_eV": {"covered": {"rev-vdW-DF2": 0.28, "r²SCAN+rVV10": 0.42, "optB88-vdW": 0.28, "RPBE": 0.16, "range": "0.26 eV, 91% of their mean size (0.14 eV without RPBE)"}, "clean": {"rev-vdW-DF2": 1.02, "r²SCAN+rVV10": 1.17, "optB88-vdW": 1.03, "RPBE": 0.93}}, "top_above_the_free_molecule_eV": {"covered": {"rev-vdW-DF2": -5.13, "r²SCAN+rVV10": -5.77, "optB88-vdW": -5.27, "RPBE": -3.87, "range": "1.90 eV, 38% of their mean size (0.64 eV without RPBE)", "signs": "agree"}, "clean": {"rev-vdW-DF2": -1.32, "r²SCAN+rVV10": -1.52, "optB88-vdW": -1.45, "RPBE": -0.31}}, "rise_of_the_top_from_the_clean_face_eV": {"rev-vdW-DF2": -3.82, "r²SCAN+rVV10": -4.26, "optB88-vdW": -3.82, "RPBE": -3.56, "range": "0.70 eV, 18% of their mean size (0.44 eV without RPBE)", "signs": "agree"}, "rates": {"about": "By transition-state theory, at kT/h over the highest in free energy of the top and the two sides, with no tunnelling, diffusion or count of equivalent paths. Where two fragments meet, a constant is per site, and is to be multiplied by both coverages. The adsorbate's atoms vibrate harmonically on a rigid slab, with imaginary modes and those under 50 cm⁻¹ raised to that, which understates the entropy of what is loosely bound. They leave out the layer's own vibrations and the entropy of its arrangements. The products apart have no energy here, so no rise to them is counted.", "°C": [200, 300, 400], "forward": {"rev-vdW-DF2_zero_point_change_to_the_top_eV": -0.01, "rev-vdW-DF2_prefactor_over_the_top_at_300_°C_per_s": "4.0e+12", "log10_rate_constant_per_s": {"rev-vdW-DF2": [9.7, 10.2, 10.6], "r²SCAN+rVV10": [8.2, 9.0, 9.5], "optB88-vdW": [9.8, 10.3, 10.6], "RPBE": [11.0, 11.3, 11.5], "range": [2.8, 2.3, 2.0], "range_without_RPBE": [1.6, 1.3, 1.1]}}, "from_the_gas": {"about": "Of an ideal gas that is trapped at every collision, and then either leaves or takes this step, on 15 sites a nm².", "collisions_per_site_and_s_at_10_Pa": [7300.0, 6600.0, 6100.0], "log10_chance_per_collision": {"rev-vdW-DF2": [0.0, 0.0, 0.0], "r²SCAN+rVV10": [0.0, 0.0, 0.0], "optB88-vdW": [0.0, 0.0, 0.0], "RPBE": [0.0, 0.0, 0.0], "range": [0.0, 0.0, 0.0], "range_without_RPBE": [0.0, 0.0, 0.0]}}}, "in_rev-vdW-DF2": {"apart": {"TiF4*": "Ti to 8 Ti; F to 2 Ti (×4)"}, "along_the_path": {"before": {"eV_against_the_top_on_the_structures_mesh": -0.07, "parting_Ti1–F4_Å": 2.18, "bonded": "Ti to 8 Ti; F to 2 Ti (×3); F to 1 Ti"}, "top": {"eV_against_the_top_on_the_structures_mesh": 0.0, "parting_Ti1–F4_Å": 2.7, "bonded": "Ti to 7 Ti; F to 2 Ti (×3); F to 1 Ti"}, "after": {"eV_against_the_top_on_the_structures_mesh": -0.04, "parting_Ti1–F4_Å": 3.23, "bonded": "Ti to 7 Ti; F to 2 Ti (×3); F to 1 Ti"}}, "at_the_top": {"bonds_to_the_slab_Å": {"Ti1–Ti(l)": [2.77, 2.78, 2.82, 2.93, 2.96, 3.14, 3.2], "F2–Ti(l)": [2.07, 2.21], "F3–Ti(l)": [1.97], "F4–Ti(l)": [2.0, 2.06], "F5–Ti(l)": [2.1, 2.14]}, "own_bonds_Å": {"Ti1–F2": 2.08, "Ti1–F3": 2.05, "Ti1–F5": 2.08}, "bader_charge_e": -2.2, "bader_charges_e": {"Ti1": 0.92, "F2": -0.79, "F3": -0.76, "F4": -0.77, "F5": -0.8}, "work_function_eV": {"the_layer_alone": 3.64, "with_it": 3.84}, "moment_of_the_cell_μB": 1.36, "wavenumbers_cm-1": "63i 110 152 157 172 180 216 254 273 289 311 346 356 400 410", "structure_Å": "Ti1 0.00 0.00 2.92; F2 -1.19 1.60 3.53; F3 1.62 -0.47 4.08; F4 1.32 2.31 3.41; F5 -0.67 -1.93 3.31; Ti(l) -0.08 2.64 1.93; Ti(l) 1.43 0.00 0.53; Ti(l) 2.76 -1.00 2.56; Ti(l) -1.15 -0.13 0.40; Ti(l) 0.57 -2.63 1.77; Ti(l) -2.52 1.59 1.94; Ti(l) -2.26 -2.02 1.88; Ti(l) 2.59 2.17 1.86"}}, "doubts": ["Some of these results are doubtful; see the notes after them."], "notes_on_the_results": {"doubts": ["TiF4* moves distant atoms of the slab or the layer by up to 0.75 Å, so its energy may include a change of the face itself.", "TiF4* had the program's warning on its electronic state: changed order, unconfirmed state.", "On PET-MAD 35 of 112 starts of TiF4* broke up, so it may split as it lands. Its state is only the lowest that stayed whole.", "The top moves distant atoms of the slab or the layer by up to 0.8 Å, so its energy may include a change of the face itself.", "The top has a moment in r²SCAN+rVV10 that differs from rev-vdW-DF2's by over 2 μB, so that energy may include the slab's own magnetism.", "The top had the program's warning on its electronic state: lower energy magnetic state, unconfirmed state.", "The layer alone had the program's warning on its electronic state: changed order."]}, "run_times": ["a search for a fragment's layers with the learned potential PET-MAD (114 atoms): 2,484 s on 16 vCPUs (AMD EPYC).", "anneals by molecular dynamics, and relaxations with a learned potential, and not DFT (109 atoms): 107 s on one shared H100.", "relaxations with a learned potential, and not DFT (109 atoms): 1 s on one shared H100.", "rev-vdW-DF2 relaxation of a slab in our DFT code, 3 runs (109 atoms): 332 to 368 s each on 16 vCPUs (AMD EPYC, Intel Xeon).", "rev-vdW-DF2 single point on a slab in our DFT code, with a search for lower electronic states, 3 runs (109 atoms): 36 to 718 s each on 16 vCPUs (AMD EPYC, Intel Xeon).", "a search for a fragment's poses with the learned potential PET-MAD (114 atoms): 1,381 s on 16 vCPUs (Intel Xeon).", "a search for a step's saddles with the learned potential PET-MAD (114 atoms): 572 s on 16 vCPUs (Intel Xeon).", "rev-vdW-DF2 search for a saddle and its ends in our DFT code, with the learned potential PET-MAD choosing the steps (114 atoms): 6,173 s on 16 vCPUs (Intel Xeon).", "r²SCAN+rVV10 single point on a slab in our DFT code, with a search for lower electronic states (109 atoms): 441 s on 16 vCPUs (Intel Xeon).", "optB88-vdW single point on a slab in our DFT code, with a search for lower electronic states (109 atoms): 60 s on 16 vCPUs (AMD EPYC).", "RPBE single point on a slab in our DFT code, with a search for lower electronic states (109 atoms): 184 s on 16 vCPUs (Intel Xeon).", "r²SCAN+rVV10 single point on a slab in our DFT code, with a search for lower electronic states, 2 runs (109 to 114 atoms): 2,015 to 3,657 s each on 32 vCPUs (AMD EPYC).", "rev-vdW-DF2 single point on a slab in our DFT code, with a search for lower electronic states (114 atoms): 356 s on 32 vCPUs (AMD EPYC).", "optB88-vdW single point on a slab in our DFT code, with a search for lower electronic states (114 atoms): 398 s on 32 vCPUs (AMD EPYC).", "RPBE single point on a slab in our DFT code, with a search for lower electronic states (114 atoms): 265 s on 32 vCPUs (AMD EPYC).", "rev-vdW-DF2 force constants of an adsorbate by finite differences in our DFT code (114 atoms): 863 s on 16 vCPUs (AMD EPYC)."]}